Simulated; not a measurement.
{"formula": "Ca3MgSn12", "space_group": "P4/mmm", "property": "electric field gradients and quadrupole couplings", "method": {"name": "r²SCAN", "program": "dft", "known_error": "In our tests on 74 crystals, 83 quadrupole couplings of various elements lay typically 10% from the measured ones, and within 25% four times in five, though small ones can be far off."}, "notes": ["The gradients are for atoms at rest. Vzz is the tensor's principal value of largest size. A coupling is the size of eQVzz/h, for the isotope's tabulated quadrupole moment Q (Stone, IAEA, INDC(NDS)-0833, 2021). A site's number counts its element's sites in the structure's order.", "Spin–orbit coupling is left out, which can move the gradients at and beside Sn. In our tests it moved some heavy elements' by next to nothing, and Bi's in Bi₂Se₃ by over half.", "The remaining notes are on the crystal's structure and ground state.", "r²SCAN puts grey tin, the reference for Sn, about 0.1 eV per atom too far below white tin, the metal (against the real difference in Mehl et al., arXiv:2010.07168). So a metal's formation energy can be about 0.1 eV too high for each Sn atom, as our fit to measured intermetallics also finds, with a wide scatter. That changes its energy above the hull only where elemental Sn is a competing phase."], "values": {"sites": {"Ca1": {"Vzz_1e21_V_per_m2": 0.05, "asymmetry": 0.0, "isotope": "43Ca", "quadrupole_coupling_size_MHz": 0.044, "highest_NQR_line_MHz": 0.01}, "Ca2": {"Vzz_1e21_V_per_m2": 0.17, "asymmetry": 0.0, "isotope": "43Ca", "quadrupole_coupling_size_MHz": 0.171, "highest_NQR_line_MHz": 0.037}, "Mg": {"Vzz_1e21_V_per_m2": -0.1, "asymmetry": 0.0, "Vzz_axis": "along c", "isotope": "25Mg", "quadrupole_coupling_size_MHz": 0.468, "highest_NQR_line_MHz": 0.141}, "Sn1": {"Vzz_1e21_V_per_m2": 12.9, "asymmetry": 0.0}, "Sn2": {"Vzz_1e21_V_per_m2": 2.63, "asymmetry": 0.0}, "Sn3": {"Vzz_1e21_V_per_m2": 14.4, "asymmetry": 0.0}, "Sn4": {"Vzz_1e21_V_per_m2": 12.7, "asymmetry": 0.04}, "Sn5": {"Vzz_1e21_V_per_m2": 9.52, "asymmetry": 0.19}}}, "structure": {"cell": {"a": 4.728, "c": 18.857}, "sites": [["Ca", "1a", 0, 0, 0], ["Ca", "2g", 0, 0, 0.2507], ["Mg", "1b", 0, 0, 0.5], ["Sn", "1c", 0.5, 0.5, 0], ["Sn", "1d", 0.5, 0.5, 0.5], ["Sn", "2h", 0.5, 0.5, 0.2527], ["Sn", "4i", 0, 0.5, 0.126], ["Sn", "4i", 0, 0.5, 0.3806]], "relaxed_in": "r²SCAN", "starting_structure": "a calculated one from the Alexandria database"}, "ground_state": {"method": "r²SCAN", "program": "dft", "energy_above_hull_meV_per_atom": 92, "magnetic_order": "none"}, "notes_on_the_results": {"notes": ["At Ca1, Ca2, Sn1, Sn2, Sn3, Sn4 and Sn5, a coarser mesh of k-points may change the gradient by up to a quarter, or by 0.04 × 10²¹ V/m² where it is small."]}, "run_times": {"this_property": ["r²SCAN single point with electric field gradients, 2 runs (16 atoms): 12 s (256 k-points) and 22 s (484 k-points) on 16 vCPUs."]}}